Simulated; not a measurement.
{"material": "amorphous Si₆₀Sr₂₄Ca₁₆ oxide", "nominal_atomic_percent": {"Ca": 6.15, "O": 61.54, "Si": 23.08, "Sr": 9.23}, "how_its_cells_were_made": "The learned potential PET-MAD-S 1.6 cooled 6 melts of about 100 atoms (starting temperature 3600 to 4100 K) at 78 to 90 K/ps, with its pressure corrected to DFT's, to 45% of their starting temperature, and then to 300 K in a few ps. VASP, in r²SCAN+rVV10 without spin, then relaxed each glass's atoms and volume at 0 K. Springs kept the hot anions from pairing. So fast a quench leaves more disorder than a real glass has, and the composition may really crystallise or unmix.", "cell": "Number 6 of 6. One cell's values scatter about the glass's.", "atoms_in_the_cell": {"Ca": 6, "O": 61, "Si": 23, "Sr": 9}, "structure": {"method": "A learned potential's quench, last relaxed in r²SCAN+rVV10 by our DFT code.", "cubic_cell_side_angstrom": 11.228, "positions_angstrom": {"Ca": [[3.73, 2.65, 2.61], [6.52, 1.03, 0.19], [9.56, 1.2, 3.96], [1.09, 4.54, 3.52], [11.09, 9.83, 2.79], [11.14, 4.93, 9.03]], "O": [[1.55, 0.27, 11.2], [7.14, 0.57, 4.35], [0.93, 7.02, 8.35], [10.24, 11.07, 10.79], [1.62, 6.74, 3.39], [8.43, 0.98, 7.67], [10.71, 3.43, 7.18], [9.71, 8.86, 0.76], [3.23, 0.98, 9.29], [7.3, 9.13, 4.86], [10.71, 6.92, 10.53], [9.44, 6.43, 1.6], [5.8, 1.72, 2.26], [9.58, 3.7, 10.25], [0.54, 0.26, 8.72], [6.25, 2.18, 7.02], [10.5, 3.23, 4.36], [1.42, 8.85, 1.7], [2.5, 11.09, 4.03], [5.08, 6.31, 7.33], [0.58, 0.83, 5.66], [9.74, 10.21, 4.8], [3.73, 5.81, 5.2], [5.12, 2.36, 4.63], [5.22, 8.2, 9.23], [5.55, 6.37, 0.38], [0.81, 9.2, 9.96], [4.43, 4.82, 2.28], [9.88, 8.5, 8.62], [7.59, 4.77, 0.48], [6.49, 5.71, 9.33], [3.79, 1.19, 6.68], [3.03, 9.29, 6.01], [3.32, 2.29, 0.25], [2.18, 2.52, 4.19], [1.47, 3.75, 1.32], [8.79, 4.52, 5.78], [7.02, 2.9, 10.08], [9.38, 11.1, 2.01], [8.46, 2.28, 0.98], [9.34, 7.91, 3.65], [3.45, 7.11, 1.42], [6.38, 10.77, 6.68], [1.59, 3.5, 9.78], [7.83, 5.7, 3.58], [7.35, 7.7, 7.78], [3.43, 8.63, 3.46], [7.53, 3.06, 3.96], [3.46, 4.85, 11.02], [0.39, 0.89, 3.02], [4.99, 10.32, 4.47], [9.35, 8.04, 6.23], [4.32, 3.78, 6.82], [9.32, 5.94, 8.08], [0.23, 5.34, 5.52], [7.08, 7.75, 2.21], [6.23, 4.94, 5.4], [7.61, 10.36, 0.09], [4.3, 11.05, 0.23], [8.0, 7.21, 10.79], [6.01, 0.52, 9.04]], "Si": [[1.39, 1.1, 4.29], [0.49, 10.79, 10.14], [6.94, 5.96, 10.88], [8.37, 6.97, 2.71], [2.31, 3.65, 11.2], [6.45, 10.49, 5.08], [9.1, 10.4, 0.61], [6.4, 1.91, 3.7], [3.41, 9.87, 4.57], [8.23, 3.38, 11.08], [8.95, 7.42, 7.71], [6.87, 0.75, 7.72], [4.17, 5.71, 0.99], [6.01, 7.07, 8.45], [4.8, 5.22, 6.18], [0.06, 7.92, 9.32], [2.32, 7.82, 2.45], [10.46, 4.11, 5.72], [4.8, 2.28, 6.22], [7.64, 4.53, 4.67], [3.12, 0.72, 10.86], [9.48, 7.35, 0.27], [8.92, 8.85, 4.9]], "Sr": [[4.79, 2.92, 9.24], [1.59, 2.03, 7.56], [5.64, 8.95, 0.33], [10.86, 1.99, 0.9], [4.14, 10.28, 8.07], [10.24, 10.76, 7.13], [5.25, 6.84, 3.58], [8.38, 3.54, 8.04], [1.77, 7.09, 5.94]]}}, "density": {"method": "The volume that VASP's r²SCAN+rVV10 gave after the learned potential's quench.", "known_error": "It was 4% from the measured density (root mean square) in 45 oxide glasses and dense films.", "g_per_cm3": 3.11}, "thermal_conductivity": {"method": "Calculated by the harmonic theory of Allen and Feldman, in r²SCAN+rVV10 without spin, by our plane-wave PAW DFT code. That relaxed the cell's atoms again at its volume, to 0.003 eV/Å, and found its force constants by perturbation theory, at 500 eV and Γ. They were interpolated to 4×4×4 wavevectors, with the long-ranged forces of the Born charges. A mode's diffusivity sums its couplings to the others by the heat flux, and we gave that sum's delta function a Gaussian's standard deviation of 1.3 meV, which is four spacings of the lower half of the modes. The modes have Bose–Einstein statistics, and the structure is frozen at every temperature. Anharmonicity, the long free paths of sound waves, any electrons' heat and a film's interfaces are left out.", "known_error": "It usually reads low, and it failed its check on films. For about 55 bulk oxide glasses at room temperature, it gave a median 0.8 of the measured value, and 0.65 to 1.1 for eight in ten. About a quarter of those were measured as diffusivities, which we multiplied by our own heat capacities. For 19 oxide and nitride films the median was 0.8 too, but that range was 0.5 to 1.6, and it predicted the changes between one laboratory's films no better than assuming none. In–Zn and In–Ga–Zn oxides read 0.45 to 0.75, and no oxide of Hf or Zr could be checked. Other temperatures are nearly unchecked, and the cold values can be much lower still, as Si₃N₄'s was at 100 K.", "at_300_k_w_per_m_k": 0.695, "along_x_y_and_z_at_300_k_w_per_m_k": [0.628, 0.789, 0.667], "by_temperature_w_per_m_k": {"100 K": 0.401, "150 K": 0.523, "200 K": 0.601, "250 K": 0.655, "300 K": 0.695, "400 K": 0.749, "500 K": 0.783, "600 K": 0.806}}, "dielectric_response": {"method": "Perturbation theory in r²SCAN+rVV10 by our DFT code, on a shifted 2×2×2 mesh, with the ions' part from the harmonic modes at Γ. One soft mode can dominate that part in a cell.", "known_error": "These weren't themselves checked against measurements. In 356 oxide cells both constants were a median 2% above those of a method in VASP, whose static constant erred by about 25% against measured oxides. That one was 1.6 to 1.8 times too high for five of nine films with much La or Zr, and only 0.4 to 0.6 of the four highest measured constants, those of Nb₂O₅, SrTa₂O₆, LaLuO₃ and a bismuth borate.", "electronic_dielectric_constant": 2.59, "static_dielectric_constant": 7.83, "mean_born_charges_e": {"Ca": 2.35, "O": -1.75, "Si": 3.09, "Sr": 2.42}}, "run_times": ["r²SCAN+rVV10 relaxation, perturbation theory with a field and Allen–Feldman sums in our DFT code (99 atoms): 485 s on 16 vCPUs (AMD EPYC)."]}